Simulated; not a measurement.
{"formula": "HfMo2", "space_group": "Fd-3m", "property": "relaxed structure and ground state", "method": {"name": "optB88-vdW", "program": "VASP 6.6.1", "in_general": "The crystal is relaxed with density functional theory in VASP, a plane-wave PAW code, using optB88-vdW, a nonlocal van der Waals functional, with spin. DFT starts from a learned potential's guess (PET-MAD or PET-OMat) where that lies near the starting structure, and from the starting structure too where the guess goes far. A few collinear magnetic orders are tried wherever a moment survives, and the relaxation keeps the starting symmetry unless such an order lowers it. All this is at 0 K, for perfectly ordered crystals, without zero-point energy, spin–orbit coupling or a Hubbard U. VASP gives the energies, forces and stresses, and our own optimiser moves the atoms and the cell, with the stress corrected for the finite cutoff."}, "structure": {"origin_choice": 2, "cell": {"a": 7.557}, "sites": [["Hf", "8a", 0.125, 0.125, 0.125], ["Mo", "16d", 0.5, 0.5, 0.5]], "relaxed_in": "optB88-vdW", "starting_structure": "a measured one from the Crystallography Open Database", "before_relaxation": {"space_group": "Fd-3m", "origin_choice": 2, "cell": {"a": 7.545}, "sites": [["Hf", "8a", 0.125, 0.125, 0.125], ["Mo", "16d", 0.5, 0.5, 0.5]]}}, "values": {"volume_Å3_per_atom": 17.98, "density_g_per_cm3": 11.4, "formation_energy_eV_per_atom": -0.157, "band_gap_eV": 0.0, "magnetic_order": "none"}, "measured": ["Measured at an unlisted temperature: a = 7.545 Å (Rapp, Journal of the Less-Common Metals 21, 27, 1970; COD 1522747). The relaxed volume is 0.5% larger."], "notes_on_the_results": {"notes": ["Relaxed HfMo₂: space group Fd-3m, 6 atoms in the primitive cell, 17.98 Å³ per atom, 11.40 g/cm³", "Neighbours: Hf has 12 Mo at 3.13 Å and 4 Hf at 3.27 Å. Mo has 6 Mo at 2.67 Å and 6 Hf at 3.13 Å [icosahedron].", "Formation energy: −0.157 eV per atom, from hcp Hf (space group P6_3/mmc) and bcc Mo (space group Im-3m).", "Magnetism: no moments. No lower state came from starting with parallel spins.", "Band gap (optB88-vdW): none, so it is a metal. The density of states at the Fermi level, averaged over about 0.1 eV, is 0.52 per eV per atom."]}, "run_times": {"this_calculation": ["VASP, optB88-vdW single point, 4 runs (6 atoms): from 24 s (6×6×6 k-mesh, light settings) to 48 s (6×6×6 k-mesh, spin-polarised, light settings) on 16 vCPUs, summing to 2.4 min.", "The learned potential PET-OMat, finite-difference Hessian to precondition DFT's relaxation (6 atoms): 10 s on 4 vCPUs (AMD EPYC).", "VASP, optB88-vdW relaxation (6 atoms, 6×6×6 k-mesh, 3 steps): 97 s on 16 vCPUs (AMD EPYC).", "VASP, optB88-vdW single point with band energies (6 atoms, 432 k-points, bands at 45 k-points): 70 s on 16 vCPUs (AMD EPYC).", "Together these used 84 vCPU-minutes."]}}